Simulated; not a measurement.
{"formula": "Pb3ZrTi2O9", "space_group": "Cm", "property": "large polarons", "method": {"name": "r²SCAN, by Fröhlich's model and Feynman's solution of it, from the band masses, the Born charges and the vibrations at Γ", "program": "dft", "known_error": "In our tests on six simple semiconductors and halides, the electrons' coupling lay within 20% of the value that follows from measurements in five (listed by Devreese, arXiv:cond-mat/0004497) and was half of it in CuCl (whose measured phonon we took from memory), and holes, edges of d or f bands and compounds of Pb, Bi or Po weren't tested."}, "notes": ["Spin–orbit coupling is left out. Where an edge is made of the levels of Pb, other than s levels, it can change that carrier's mass severalfold, and the other values change with the mass.", "Masses are in electron masses, at the polar phonons' energy from each band edge, and α is the Fröhlich coupling. The model leaves out short-range forces, which can trap a carrier whatever its α.", "Here k is in the reciprocal vectors of the cell that is given.", "The remaining notes are on the crystal's structure and ground state.", "The gap in r²SCAN is typically 20 to 30% too narrow, by our tests."], "caution": "Some of these results are doubtful; see the notes after them.", "structure": {"cell": {"a": 10.277, "b": 5.603, "c": 7.035, "beta": 85.87}, "sites": [["Pb", "2a", 0, 0, 0], ["Pb", "2a", 0.3346, 0, 0.3257], ["Pb", "2a", 0.6577, 0, 0.6918], ["Zr", "2a", 0.976, 0, 0.4957], ["Ti", "2a", 0.3055, 0, 0.8242], ["Ti", "2a", 0.6511, 0, 0.1651], ["O", "2a", 0.1192, 0, 0.6615], ["O", "2a", 0.4409, 0, -0.0332], ["O", "2a", 0.7878, 0, 0.3039], ["O", "4b", 0.0345, 0.2623, 0.297], ["O", "4b", 0.1962, 0.2527, -0.0254], ["O", "4b", 0.358, 0.2449, 0.6414]], "relaxed_in": "r²SCAN", "starting_structure": "a calculated one from the Materials Project"}, "values": {"electron_frohlich_coupling": null, "electron_polaron_binding_meV": null, "electron_polaron_mass_m_e": null, "hole_frohlich_coupling": 2.04, "hole_polaron_binding_meV": 117, "hole_polaron_mass_m_e": 0.9, "mean_longitudinal_polar_phonon_meV": 56}, "ground_state": {"method": "r²SCAN", "program": "dft", "energy_above_hull_meV_per_atom": 20, "magnetic_order": "none"}, "notes_on_the_results": {"notes": ["ε∞ is 5.96 and ε₀ is 108, and 1/ε∞ − 1/ε₀, as a mean over directions, is 0.156. The longitudinal polar modes that screen most lie between 15 and 94 meV. One mean stands for them only roughly.", "Electrons, at Γ: the conductivity mass is 1.1, and α uses ⟨√m⟩² = 1.4. Summed over the polar modes, α is 3.05, and with a mean phonon of 55 meV the length √(ħ/2mω) is 7.0 Å. The polaron is bound by 175 meV, and its mass is 3.1. With the band's anisotropy, the coupling is taken to add to the polaron's mass as α = 4.39 would in a round band. By direction and band, the masses run from about 0.65 to 28 or more, so one mass stands for them only roughly. None of these numbers for the electrons counts as a value, since in r²SCAN another valley at the zone-boundary point k = (1, 0, 0.5), or a flat stretch of the band, lies within 0.05 eV of their edge, and the model leaves that out.", "Holes, at the zone-boundary point k = (0.5, 0.5, 0.5): the conductivity mass is 0.58, and α uses ⟨√m⟩² = 0.62. Summed over the polar modes, α is 2.04, and with a mean phonon of 56 meV the length √(ħ/2mω) is 10.5 Å. The polaron is bound by 117 meV, and its mass is 0.90. By direction and band, the masses run from about 0.34 to 1.1 or more, so one mass stands for them only roughly."]}, "run_times": {"this_property": ["r²SCAN DFPT Γ-point phonons, permittivity and Born charges with their ground state (15 atoms, 48 k-points, further k-points of its own for the field's response): 40 s on 16 vCPUs (AMD EPYC).", "r²SCAN DFPT Γ-point phonons with their ground state (15 atoms, 240 k-points): 98 s on 16 vCPUs (AMD EPYC).", "r²SCAN single point with band energies, 2 runs (15 atoms, 48 k-points): 12 s (bands at 105 k-points) and 20 s (bands at 189 k-points) on 16 vCPUs (AMD EPYC).", "r²SCAN single point with band energies, 2 runs (15 atoms, 48 k-points, bands at 20 k-points): 17 to 21 s each on 4 vCPUs (AMD EPYC).", "Together these used 48 vCPU-minutes."]}}